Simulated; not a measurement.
{"subject": "Diffusion of one Mo adatom on one layer of pseudomorphic Co on Ru(0001)", "series": ["Adatoms on one layer of pseudomorphic Co on Ru(0001), in which the adatom changes", "Mo adatoms on Ru(0001), with a pseudomorphic cap beneath them, in which the cap changes"], "substrate": "The cell has Co₁₆Ru₄₈ and one adatom, in 10.76 × 10.76 Å at 60°, and is 21.9 Å high. It was cut from the hcp crystal (a = 2.691 Å in PBEsol, and r²SCAN+rVV10's c/a of 1.577), with close-packed rows along x, and its lowest 32 atoms are held. The added element's arrangement is a chosen model, begun on the sites that continue the metal's own stacking, and wasn't compared with others, such as mixed, clustered or misfitted ones. In PBEsol the slab's moments of over 0.3 μB are all parallel. The clean slab was relaxed in each semilocal method, also from one random shake, which found nothing lower by over 0.02 eV. No other reconstruction was tried, whatever the real face does.", "method": {"PBEsol": "Plane-wave PAW in the DFT code, with a cutoff of 420 eV (the middle of a smooth one), 3 × 3 k-points centred on Γ, Gaussian smearing of 0.15 eV extrapolated to zero, and a dipole correction. Spin is collinear, with a free moment. Each site and saddle is converged to 0.03 eV/Å on DFT's own forces, and each saddle's DFT curvature along its path is negative or nearly zero, unless a doubt says otherwise. Forces had an SCF tolerance of 1e-6 eV an atom, which is looser than the default. Each energy had the default, and the program's search for lower electronic states. In a magnetic slab that search keeps the order of the slab's moments.", "r²SCAN+rVV10": "Converged in the same way at its own lattice constant (+0.2%), with a cutoff of 510 eV. PBEsol's points didn't give its barriers, so it had a search of its own, from those paths.", "RPBE": "Converged in the same way at its own lattice constant (+1.6%), with a cutoff of 420 eV. PBEsol's points didn't give its barriers, so it had a search of its own, from those paths.", "search": "The learned potential PET-OMat-S v1.0.0, corrected to this case's 23 PBEsol points, proposed the structures. From 6 unlike places it found 2 sites and traced 2 paths between sites, and 1 exchange with one surface atom, of which DFT followed the lowest if it came within about 0.6 eV of the hops. Every energy here is DFT's, but which sites a saddle joins, and the stability of each point in other directions, rest on that corrected potential.", "left_out": "The energies have no zero-point or thermal part, and no spin–orbit coupling. The cell is neutral, and the surface has no defects but those named."}, "known_errors": ["No measurement on a strained, capped, alloyed or partly covered metal was compared. Against 87 measured barriers on flat faces, mostly of metals, r²SCAN+rVV10's median error is 26% (0.08 eV), more often too high than too low, which misses our mark of 20%. Between cases that share an adatom or a substrate and differ by over 0.1 eV, it has the right order in 169 of 186 pairs, with a mean error of 47% of the mean difference. The measurements have errors too, and those of different laboratories sometimes differ severalfold. On the 67 that all three have, the median errors are 25% in r²SCAN+rVV10, 26% in PBEsol and 19% in RPBE.", "Against 26 measured adsorption energies of metal atoms, nearly all on metals, r²SCAN+rVV10's median error is 26% (0.53 eV; always guessing the measured median gives 15%), and it binds too strongly in 21. That misses our mark of 10%.", "A harder search from other starts, begun on another potential, was made for 24 random cases of this sort. It changed none of 31 barriers by over 0.03 eV, and 2 more had a value in only one of the searches. Rearranged structures are only met by chance, and it met one over 0.1 eV below the usual search's lowest in 1 of those cases. In one its lowest site was 1.6 eV (20%) higher.", "In 15 random cases on flat metals, two more layers with a finer k-mesh and more vacuum changed barriers by a mean of 0.01 eV (2% of their mean size) and at most 0.03 eV, and adsorption energies by a mean of 0.04 eV (1% or less of their mean size) and at most 0.14 eV. In 1 case the larger cell gave no barrier. In one more the two cells' lowest sites were unlike structures, 2.8 eV apart.", "In 11 random cases on flat metals, a wider cell changed barriers by a mean of 0.01 eV (3% of their mean size) and at most 0.07 eV, and adsorption energies by a mean of 0.04 eV (1% of their mean size) and at most 0.11 eV. In one more the two cells' lowest sites were unlike structures, 1.1 eV apart."], "meanings": "An adsorption energy is from the clean slab and the free atom, and is negative where the atom binds. A barrier for hopping is the highest saddle on the lowest route that was found from the adatom's lowest site to a copy of it, less that site's energy. A structure counts as rearranged, and not as a site, if an atom of the slab has left its place, or if the adatom lies over 2 Å below where it would touch the slab from above (by covalent radii). In an exchange the adatom takes a surface atom's place, and that atom becomes the adatom. Its barrier also counts from the lowest site.", "doubts": ["Some of these results are doubtful; see the notes after them."], "energies_eV": {"barrier for hopping, in the easiest direction": {"PBEsol": 0.706, "r²SCAN+rVV10": 0.892, "RPBE": 0.591}, "barrier for exchange with a surface atom": {"PBEsol": 0.697, "r²SCAN+rVV10": 0.662}, "adsorption energy": {"PBEsol": -6.004, "r²SCAN+rVV10": -4.352, "RPBE": -4.182}, "adsorption energy in the rearranged structure": {"PBEsol": -6.318}}, "not_found": ["RPBE has no barrier for exchange with a surface atom, as it didn't converge on a saddle at the top of the path."], "agreement_between_methods": ["The barrier for hopping spans 0.301 eV among these 3 methods, or 41% of their mean size.", "The adsorption energy spans 1.822 eV among these 3 methods, or 38% of their mean size.", "Of the easiest hop and exchange, exchange is lower in r²SCAN+rVV10, while the two lie within 0.02 eV in PBEsol.", "They agree on the sign of each energy that more than one of them gives."], "routes_in_PBEsol": {"barrier for hopping, in the easiest direction": "Routes of this height span the whole plane. On the corrected potential one of them has 2 moves, of 1.6 and 1.6 Å, and advances by (1.4, 2.3) Å.", "barrier for exchange with a surface atom": "On the corrected potential the Co atom that is pushed out ends 3.5 Å from where the adatom was."}, "sites_and_saddles_in_PBEsol": {"lowest site": {"place": "an hcp hollow (above an atom of the second layer)", "nearest_neighbours_A": "3 Co at 2.19, 1 Ru at 2.77", "height_over_the_clean_slab's_outermost_atom_A": 0.95, "most_displaced_atom_of_the_slab": "Co, by 0.42 Å", "adatom's_Bader_charge_e": 0.45, "adatom's_Hirshfeld_moment_muB_along_the_top_layer's": -0.33, "change_in_the_work_function_eV": -0.19, "atoms_around_the_adatom_A": "Mo 0.00 0.00 0.00; Co -1.71 -0.99 -0.95; Co 1.71 -0.99 -0.95; Co 0.00 1.97 -0.95; Ru 0.00 0.00 -2.77; Co 0.00 -3.06 -0.92; Co -2.65 1.53 -0.92; Co 2.65 1.53 -0.92; Ru -2.71 0.02 -2.92; Ru -1.34 -2.36 -2.92; Ru 1.34 -2.36 -2.92; Ru -1.37 2.34 -2.92; Ru 2.72 0.02 -2.92; Ru 1.37 2.34 -2.92"}, "saddle of the hop": {"energy_over_the_lowest_site_eV": 0.706, "place": "0.2 Å from a bridge", "nearest_neighbours_A": "2 Co at 2.11, 1 Co at 2.44", "height_over_the_clean_slab's_outermost_atom_A": 1.21, "most_displaced_atom_of_the_slab": "Co, by 0.37 Å", "adatom's_Hirshfeld_moment_muB_along_the_top_layer's": -0.52, "change_in_the_work_function_eV": -0.33, "adatom's_rough_share_of_the_motion_along_the_path": 0.71, "atoms_around_the_adatom_A": "Mo 0.00 0.00 0.00; Co 1.02 1.39 -1.21; Co -0.70 -1.57 -1.21; Co -1.87 1.08 -1.14; Co 2.14 -1.24 -1.15; Ru 0.84 -0.49 -3.11; Co -0.49 3.40 -1.19; Co -3.19 -1.28 -1.20; Ru -0.49 1.84 -3.17; Ru -1.84 -0.49 -3.17; Co 0.82 -3.61 -1.20; Co 3.54 1.10 -1.20"}, "saddle of the exchange": {"energy_over_the_lowest_site_eV": 0.697, "nearest_neighbours_A": "1 Co at 2.14, 1 Co at 2.24, 1 Ru at 2.48, 1 Co at 2.53", "height_over_the_clean_slab's_outermost_atom_A": 0.33, "most_displaced_atom_of_the_slab": "Co, by 1.50 Å, with its neighbours 1 Co at 2.09, 1 Mo at 2.14, 1 Co at 2.36, 1 Ru at 2.36 Å", "adatom's_Bader_charge_e": 0.49, "adatom's_Hirshfeld_moment_muB_along_the_top_layer's": -0.36, "change_in_the_work_function_eV": 0.17, "adatom's_rough_share_of_the_motion_along_the_path": 0.09, "atoms_around_the_adatom_A": "Mo 0.00 0.00 0.00; Co -2.11 -0.31 -0.21; Co 2.21 -0.19 -0.31; Ru 0.72 0.73 -2.26; Co 0.73 2.40 -0.32; Co 0.81 -2.48 -0.29; Ru -0.63 -1.58 -2.19; Co -1.93 2.32 -0.31; Ru -1.98 0.73 -2.33; Co -1.94 -2.66 -0.24; Ru 2.06 -1.62 -2.29; Ru -0.64 3.04 -2.29; Co 3.39 2.32 -0.33; Ru 3.39 0.75 -2.33; Co 3.40 -2.44 -0.31"}, "end of the exchange": {"nearest_neighbours_A": "1 Ru at 2.48, 2 Ru at 2.57, 1 Co at 2.71, 2 Co at 2.75, 2 Co at 2.78", "height_over_the_clean_slab's_outermost_atom_A": 0.08, "most_displaced_atom_of_the_slab": "Co, by 2.83 Å, with its neighbours 2 Co at 2.16, 1 Co at 2.58, 1 Mo at 2.71 Å", "place": "in the place of the atom that it pushed out", "adatom's_Bader_charge_e": 0.53, "adatom's_Hirshfeld_moment_muB_along_the_top_layer's": -0.34, "change_in_the_work_function_eV": -0.13, "atoms_around_the_adatom_A": "Mo 0.00 0.00 0.00; Ru -1.30 0.75 -1.98; Ru 1.42 0.75 -2.01; Ru 0.06 -1.61 -2.01; Co -2.02 1.17 1.37; Co 1.43 2.35 -0.06; Co -1.32 -2.41 -0.06; Co 1.44 -2.38 -0.06; Co 2.78 -0.05 -0.06; Co -1.16 2.55 -0.05; Co -2.79 -0.27 -0.05; Ru 0.10 3.08 -2.05; Ru -2.62 -1.62 -2.05; Ru 2.76 -1.59 -2.02; Ru 0.07 -0.04 -4.13"}, "other site 1": {"energy_over_the_lowest_site_eV": 0.428, "place": "an fcc hollow (above no atom of the second layer)", "nearest_neighbours_A": "3 Co at 2.15", "height_over_the_clean_slab's_outermost_atom_A": 0.97, "most_displaced_atom_of_the_slab": "Co, by 0.38 Å", "adatom's_Bader_charge_e": 0.52, "adatom's_Hirshfeld_moment_muB_along_the_top_layer's": -0.4, "change_in_the_work_function_eV": -0.23, "atoms_around_the_adatom_A": "Mo 0.00 0.00 0.00; Co 0.00 -1.93 -0.95; Co -1.68 0.97 -0.95; Co 1.67 0.97 -0.95; Co -2.68 -1.55 -0.93; Co 0.00 3.09 -0.93; Co 2.68 -1.55 -0.93; Ru -1.34 -0.77 -2.87; Ru 1.34 -0.77 -2.87; Ru 0.00 1.55 -2.87"}, "rearranged structure": {"energy_over_the_lowest_site_eV": -0.315, "nearest_neighbours_A": "2 Ru at 2.52, 1 Ru at 2.53, 1 Co at 2.64, 1 Co at 2.73, 3 Co at 2.74, 1 Co at 2.75", "height_over_the_clean_slab's_outermost_atom_A": 0.04, "most_displaced_atom_of_the_slab": "Co, by 2.65 Å, with its neighbours 1 Co at 2.22, 1 Ru at 2.49, 1 Ru at 2.52, 1 Ru at 2.58, 1 Co at 2.61, 1 Mo at 2.64, 1 Co at 2.65 Å", "adatom's_Bader_charge_e": 0.5, "adatom's_Hirshfeld_moment_muB_along_the_top_layer's": -0.44, "change_in_the_work_function_eV": -0.17, "atoms_around_the_adatom_A": "Mo 0.00 0.00 0.00; Ru -1.36 0.77 -1.97; Ru 1.37 0.78 -1.97; Ru 0.00 -1.58 -1.97; Co -1.25 2.32 0.01; Co 1.35 2.37 -0.02; Co -1.37 -2.37 -0.01; Co -2.74 -0.02 0.00; Co 2.74 -0.03 -0.02; Co 1.39 -2.37 -0.02; Ru -2.69 -1.56 -1.98; Ru 0.01 3.10 -1.99; Ru 2.70 -1.56 -1.99; Ru 0.00 -0.01 -4.09"}}, "in_the_other_searches": {"r²SCAN+rVV10": {"lowest site": {"place": "an hcp hollow (above an atom of the second layer)", "nearest_neighbours_A": "3 Co at 2.26, 1 Ru at 2.67", "size_of_the_adatom's_moment_muB": 1.08}, "saddle of the easiest hop": {"place": "0.4 Å from an fcc hollow (above no atom of the second layer)", "nearest_neighbours_A": "1 Co at 2.10, 1 Co at 2.25, 1 Co at 2.46", "size_of_the_adatom's_moment_muB": 1.71}}, "RPBE": {"lowest site": {"place": "an hcp hollow (above an atom of the second layer)", "nearest_neighbours_A": "3 Co at 2.23, 1 Ru at 2.83", "size_of_the_adatom's_moment_muB": 0.51}, "saddle of the easiest hop": {"place": "0.3 Å from a bridge", "nearest_neighbours_A": "2 Co at 2.15, 1 Co at 2.45", "size_of_the_adatom's_moment_muB": 0.76}}}, "clean_surface": {"work_function_eV": {"PBEsol": 4.76, "r²SCAN+rVV10": 4.57, "RPBE": 4.39}, "top_layer's_d_band_centre_from_the_Fermi_level_eV": {"PBEsol": {"Co": -1.24}}, "largest_Hirshfeld_moment_of_an_atom_muB": {"PBEsol": 1.61, "r²SCAN+rVV10": 1.91, "RPBE": 1.73}}, "free_atom": {"moment_muB": {"PBEsol": 6.0, "r²SCAN+rVV10": 6.0, "RPBE": 6.0}}, "notes_on_the_results": {"doubts": ["r²SCAN+rVV10 converged on a lower saddle than the one given, which the search's last paths don't include, so it may have missed a lower route.", "The search met a structure in which the atom has gone beneath the surface, or displaced or reacted with its atoms, and which is 0.32 eV lower in PBEsol, 0.56 eV lower in r²SCAN+rVV10 and 0.63 eV lower in RPBE. So any barriers are those of a metastable adatom, and the barrier to that structure, which wasn't calculated, may be lower.", "In r²SCAN+rVV10 a path between sites that is lower than the hop leads down into a rearranged structure, on the corrected potential. It wasn't counted as a hop, so the atom may well sink or react before it hops, and no rates are given.", "At the lowest site the atom lies at least partly within the top layer, so it is no ordinary adatom, and a hop's barrier includes its climb out.", "For the lowest site, the program warned in r²SCAN+rVV10 that it couldn't confirm the electronic state as the lowest.", "For the lowest site, saddle of the hop and end of the exchange, the program warned in RPBE that it couldn't confirm the electronic state as the lowest."]}, "run_times": ["r²SCAN+rVV10 relaxation of a bulk metal in the DFT code (2 atoms): 12 s on 8 vCPUs (AMD EPYC).", "r²SCAN+rVV10 relaxation of a clean slab (64 atoms): 1,597 s on 16 vCPUs (AMD EPYC).", "PBEsol relaxation of a bulk metal in the DFT code (2 atoms): 8 s on 8 vCPUs (AMD EPYC).", "PBEsol relaxation of a clean slab, 2 runs (64 atoms): 40 to 180 s each on 16 vCPUs (AMD EPYC).", "search for sites and paths on the learned potential PET-OMat-S v1.0.0 (65 atoms): 89 s on 8 vCPUs (AMD EPYC).", "PBEsol single points that steer the search in the DFT code, 5 runs (65 atoms): 130 to 651 s each on 16 vCPUs (AMD EPYC, Intel Xeon).", "search for sites and paths on the learned potential PET-OMat-S v1.0.0, corrected to the DFT points so far, 14 runs (65 atoms): 110 to 582 s each on 8 vCPUs (AMD EPYC, Intel Xeon).", "PBEsol points that settle a minimum, and its search for lower states, in the DFT code, 4 runs (65 atoms): 386 to 511 s each on 16 vCPUs (Intel Xeon).", "PBEsol points that settle a saddle, and its search for lower states, in the DFT code, 2 runs (65 atoms): 520 to 525 s each on 16 vCPUs (Intel Xeon).", "PBEsol single point of a clean slab, with the search for lower states, in the DFT code (64 atoms): 219 s on 16 vCPUs (AMD EPYC).", "PBEsol states of a free atom in the DFT code (1 atoms): 10 s on 8 vCPUs (AMD EPYC).", "PBEsol single points for the adatom's vibrations in the DFT code, 2 runs (65 atoms): 384 to 672 s each on 16 vCPUs (AMD EPYC, Intel Xeon).", "r²SCAN+rVV10 single point of a clean slab, with the search for lower states, in the DFT code (64 atoms): 666 s on 16 vCPUs (AMD EPYC).", "r²SCAN+rVV10 states of a free atom in the DFT code (1 atoms): 32 s on 8 vCPUs (AMD EPYC).", "r²SCAN+rVV10 points that settle a minimum, and its search for lower states, in the DFT code, 7 runs (65 atoms): 1,689 to 10,011 s each on 16 vCPUs (AMD EPYC, AMD EPYC 9755, Intel Xeon).", "r²SCAN+rVV10 points that settle a saddle, and its search for lower states, in the DFT code, 8 runs (65 atoms): 1,037 to 5,961 s each on 16 vCPUs (AMD EPYC, AMD EPYC 9755, Intel Xeon).", "r²SCAN+rVV10 single points that steer the search in the DFT code, 5 runs (65 atoms): 492 to 2,016 s each on 16 vCPUs (AMD EPYC, Intel Xeon, Intel Xeon 6975P-C).", "RPBE relaxation of a bulk metal in the DFT code (2 atoms): 8 s on 8 vCPUs (AMD EPYC).", "RPBE relaxation of a clean slab, 2 runs (64 atoms): 50 to 168 s each on 16 vCPUs (AMD EPYC).", "RPBE single point of a clean slab, with the search for lower states, in the DFT code (64 atoms): 189 s on 16 vCPUs (AMD EPYC).", "RPBE states of a free atom in the DFT code (1 atoms): 9 s on 8 vCPUs (AMD EPYC).", "RPBE points that settle a minimum, and its search for lower states, in the DFT code, 4 runs (65 atoms): 556 to 838 s each on 16 vCPUs (AMD EPYC 9755, Intel Xeon).", "RPBE points that settle a saddle, and its search for lower states, in the DFT code, 4 runs (65 atoms): 397 to 559 s each on 16 vCPUs (AMD EPYC, Intel Xeon, Intel Xeon 6975P-C).", "RPBE single points that steer the search in the DFT code, 2 runs (65 atoms): 330 to 357 s each on 16 vCPUs (AMD EPYC, Intel Xeon)."]}